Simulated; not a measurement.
{"formula": "SnTe2Se", "space_group": "Cmcm", "property": "one free layer's structure and bands, and the energy to peel it off the crystal", "method": {"name": "r²SCAN+rVV10", "program": "dft", "known_error": "In our tests its exfoliation energies lay within the wide scatter of measurements for three crystals and 35% under the one measurement for a fourth, and of gapless layers only graphene has been compared, whose work function it put 0.3 eV too low."}, "notes": ["The layer's values leave out spin–orbit coupling.", "The shortest contact between the crystal's layers is Te–Te.", "The layer was relaxed with about 14 Å of vacuum between its images, keeping its symmetry, and wasn't tested for distortions or unstable vibrations. Its cell is converged to about 0.3% by its stress, with any steps made between relaxations in fixed cells.", "The space group and the ground state are the bulk crystal's, as are the sizes of the errors in the later notes, though their warnings about the method hold for the layer too."], "caution": "Some of these results are doubtful; see the notes after them.", "values": {"exfoliation_energy_meV_per_Å2": 22.4, "exfoliation_energy_meV_per_atom": 49, "layer_band_gap_eV": 0.0, "layer_states_at_fermi_level_per_eV_per_atom": 0.29, "layer_band_overlap_eV": 0.58, "layer_work_function_eV": 5.04, "layer_magnetic_order": "none", "layer_thickness_between_outermost_nuclei_Å": 11.12, "layer_strain_when_freed_percent": {"least": -1.2, "greatest": -0.1}, "layer_spacing_in_the_crystal_Å": 14.06, "shortest_contact_between_layers_Å": 3.78}, "structure": {"free_layer": {"layer_group_in_its_standard_setting": "pmmn", "cell": {"a": 4.12, "b": 4.163, "gamma": 90.0}, "columns": ["element", "x", "y", "height_Å"], "atoms": [["Sn", 0.75, 0.75, -1.453], ["Sn", 0.25, 0.25, 1.453], ["Te", 0.25, 0.25, -5.558], ["Te", 0.75, 0.75, -4.77], ["Te", 0.25, 0.25, 4.77], ["Te", 0.75, 0.75, 5.558], ["Se", 0.25, 0.25, -1.403], ["Se", 0.75, 0.75, 1.403]], "relaxed_in": "r²SCAN+rVV10"}, "bulk_crystal": {"cell": {"a": 4.122, "b": 28.124, "c": 4.214}, "sites": [["Sn", "4c", 0, 0.1989, 0.25], ["Te", "4c", 0, 0.0813, 0.25], ["Te", "4c", 0, 0.4441, 0.25], ["Se", "4c", 0, 0.3001, 0.25]], "relaxed_in": "r²SCAN+rVV10", "starting_structure": "a calculated one from the Alexandria database"}}, "ground_state": {"method": "r²SCAN+rVV10", "program": "dft", "energy_above_hull_meV_per_atom": 69, "magnetic_order": "none"}, "notes_on_the_results": {"notes": ["The layer's bands overlap only slightly, and the method makes gaps too narrow, so the real layer may have one."]}, "run_times": {"this_property": ["r²SCAN+rVV10 single point, 6 runs (8 atoms, 910 k-points): 19 to 36 s each on 16 vCPUs (AMD EPYC), summing to 2.5 min.", "r²SCAN+rVV10 single point, 2 runs (8 atoms, 182 k-points, cell with vacuum): 20 to 21 s each on 4 vCPUs (AMD EPYC).", "r²SCAN+rVV10 relaxation in a fixed cell, 6 runs (8 atoms, 182 k-points, cell with vacuum): from 11 s (2 steps) to 20 s (6 steps) on 16 vCPUs (AMD EPYC), summing to 95 s.", "r²SCAN+rVV10 single point with band energies, 3 runs (8 atoms, 182 k-points, cell with vacuum): from 13 s (bands at 50 k-points) to 15 s (bands at 63 k-points) on 16 vCPUs (AMD EPYC), summing to 43 s.", "Together these used 80 vCPU-minutes."]}}